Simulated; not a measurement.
{"formula": "CrHfSe4", "space_group": "P2/m", "property": "relaxed structure and formation energy", "method": {"name": "r²SCAN+rVV10", "program": "dft", "known_error": "On layered crystals in our tests, it missed measured formation enthalpies by 0.08 eV per atom and volumes by 1.9% on average. Its competing phases and elements may have used any of our builds. Put on one zero, their energies agreed within 0.13 meV per atom in nine of ten, but about one magnetic run in fifty ended in another state."}, "notes": ["A learned potential took the relaxation's first steps, and DFT finished it. No distortion of lower symmetry was looked for, except any that an order of spins or orbitals brings, so the crystal may be unstable against one.", "The values with spin–orbit coupling rest on a further run, with no atom moved and the spins started along c. All the others leave it out.", "The hull is built from a list of measured and predicted phases of these elements, in the same method. Most of those were relaxed by a learned potential and then loosely by DFT, which in a few left the potential's cell as it was.", "In our tests the cohesive energies of 22 transition metals missed by 0.4 eV per atom on average, and a compound carries its elements' errors in proportion.", "The states at the Fermi level are averaged over about 0.1 eV.", "A label such as Se1 counts that element's sites, in the structure's order.", "Our list of phases has no other structure of this formula, so none was compared.", "Without a U, r²SCAN+rVV10 can turn an insulating sulfide or selenide with moments into a metal, as r²SCAN did GaV₄S₈ in our tests, though most such metals had no gap in HSE06 either.", "r²SCAN+rVV10 can give a metal moments that are too large, or that the real one lacks, and can choose the wrong order."], "structure": {"cell": {"a": 6.199, "b": 3.66, "c": 5.985, "beta": 90.05}, "sites": [["Cr", "1a", 0, 0, 0], ["Hf", "1e", 0.5, 0.5, 0], ["Se", "2m", 0.3242, 0, 0.2618], ["Se", "2n", 0.1493, 0.5, 0.7528]], "relaxed_in": "r²SCAN+rVV10", "before_relaxation": {"source": "a calculated one from the Alexandria database", "space_group": "P2/m", "cell": {"a": 6.129, "b": 3.638, "c": 6.806, "beta": 90.01}, "sites": [["Cr", "1a", 0, 0, 0], ["Hf", "1e", 0.5, 0.5, 0], ["Se", "2m", 0.3228, 0, 0.2369], ["Se", "2n", 0.1469, 0.5, 0.7767]]}}, "values": {"formation_energy_eV_per_atom": -1.065, "energy_above_hull_meV_per_atom": 60, "cohesive_energy_eV_per_atom": 4.61, "band_gap_eV": 0.0, "states_at_fermi_level_per_eV_per_atom": 0.42, "unenhanced_sommerfeld_coefficient_mJ_per_K2_per_mol_of_atoms": 0.99, "density_g_per_cm3": 6.68, "volume_Å3_per_atom": 22.63, "magnetic_order": "ferromagnetic", "kind_of_order_is_decided_in_this_method": true, "net_moment_μB_per_formula_unit": 2.39, "formation_energy_with_spin_orbit_eV_per_atom": -1.067, "band_gap_with_spin_orbit_eV": 0.0, "states_at_fermi_level_with_spin_orbit_per_eV_per_atom": 0.41, "dimensions_of_bonding": 2, "is_polar": false, "nearest_neighbours_Å": {"Cr–Se": 2.53, "Hf–Se": 2.63}, "neighbours": {"Cr": "6 Se (4 at 2.53 and 2 at 2.55 Å) [CrSe₆ octahedron, angles 86 to 94°]", "Hf": "6 Se (2 at 2.63 and 4 at 2.64 Å) [HfSe₆ octahedron]", "Se1": "1 Cr at 2.55 Å and 2 Hf at 2.64 Å", "Se2": "2 Cr at 2.53 Å and 1 Hf at 2.63 Å"}, "shortest_distances_of_other_pairs_Å": {"Cr–Hf": 3.6, "Cr–Cr": 3.66, "Hf–Hf": 3.66}, "lowest_mixture_of_other_formulas": [{"formula": "Cr2Se3", "space_group": "R-3", "share_of_atoms": 0.417, "formation_energy_eV_per_atom": -0.834, "structure_is_from": "the Materials Project"}, {"formula": "HfSe3", "space_group": "P2_1/m", "share_of_atoms": 0.333, "formation_energy_eV_per_atom": -1.173, "structure_is_from": "the Materials Project"}, {"formula": "HfSe2", "space_group": "P-3m1", "share_of_atoms": 0.25, "formation_energy_eV_per_atom": -1.545, "structure_is_from": "the Materials Project"}], "energy_above_that_mixture_meV_per_atom": 60}, "notes_on_the_results": {"notes": ["Through its 6 Se, Cr shares edges with 2 Cr and 4 Hf. Through its 6 Se, Hf shares edges with 4 Cr and 2 Hf.", "The strongest bonds, judged by their lengths, form layers, and the shortest contact between those is Se–Se at 3.55 Å.", "The formation energy is relative to antiferromagnetic bcc Cr, hcp Hf and trigonal Se."]}, "run_times": {"relaxation_and_ground_state": ["The learned potential PET-OMat, first guess at the structure, which DFT may not use (6 atoms): 9 s on 4 vCPUs (Intel Xeon).", "r²SCAN+rVV10 single point, 7 runs (6 atoms): from 11 s (60 k-points, spin-polarised) to 23 s (240 k-points, spin-polarised, light settings) on 4 vCPUs (AMD EPYC), summing to 2.2 min.", "r²SCAN+rVV10 single point, 15 runs (spin-polarised, light settings): from 7 s (6 atoms, 250 k-points) to 29 s (24 atoms, 60 k-points) on 16 vCPUs (AMD EPYC), summing to 3.3 min.", "r²SCAN+rVV10 relaxation, 8 runs (spin-polarised): from 22 s (6 atoms, 240 k-points, 9 steps) to 69 s (24 atoms, 180 k-points, 2 steps) on 16 vCPUs (AMD EPYC), summing to 5.0 min.", "r²SCAN+rVV10 single point with band energies (6 atoms, 720 k-points, bands at 435 k-points, spin-polarised): 26 s on 16 vCPUs (AMD EPYC).", "r²SCAN+rVV10 single point with density of states (6 atoms, 128 k-points, 1,024-point k-mesh for the density of states, spin-polarised): 13 s on 16 vCPUs (AMD EPYC).", "r²SCAN+rVV10+SOC single point with density of states (6 atoms, 128 k-points, 1,024-point k-mesh for the density of states): 37 s on 16 vCPUs (AMD EPYC).", "Together these used 2.7 vCPU-hours."]}}